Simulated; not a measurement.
{"formula": "CaAgSn2S4", "space_group": "P2/m", "property": "optical response and colour of a metal", "method": {"name": "r²SCAN", "program": "dft", "known_error": "In our tests on 21 metals, its reflectance near 633 nm missed the measured one by 4 percentage points in the median, but by 19 to 28 in copper, TiN and AuAl₂, and in an earlier test by 38 in VN."}, "notes": ["The spectrum is that of independent particles, without local fields or spin–orbit coupling. The free electrons' damping isn't calculated, but taken as 0.1 eV. The transitions between bands are smeared by 0.1 eV, and their lifetimes, which would smooth peaks and dips, are left out.", "A reflectance is a flat surface's at normal incidence, and the colour is that of its mirror reflection in daylight. They and ε are means over polarisations. The film is free-standing and has that mean ε, and the sunlight is AM1.5G. The sphere is far smaller than the wavelength, and a value for a range is a mean over photon energy. The dip is the lowest clear local minimum from 390 to 750 nm, and its place is only rough.", "The lowest plasmon is taken as the first energy at which ε₁ rises through zero with an ε₂ under 2, or under 5 if that zero is sharp. The strongest peak of energy loss can lie far higher."], "values": {"unscreened_plasma_energy_of_free_electrons_eV": 2.73, "least_unscreened_plasma_energy_over_polarisations_eV": 2.43, "polarisation_of_plasmon_and_onset": "in the direction in which the crystal conducts best", "lowest_plasmon_eV": 1.17, "interband_onset_eV": null, "width_of_clear_window_above_plasmon_eV": 0.0, "reflectance_percent": {"450 nm": 28, "550 nm": 29, "633 nm": 32, "650 nm": 33}, "permittivity_at_633_nm": {"ε1": 8.9, "ε2": 7.1}, "dip_in_reflectance": {"wavelength_nm": 470, "reflectance_percent": 27}, "interband_ε2": {"0.5 eV": 7.5, "0.75 eV": 11, "1 eV": 5.6, "1.25 eV": 0.4, "1.5 eV": 0.85, "2 eV": 6.8, "3 eV": 5.0, "5 eV": 12}, "colour_CIELAB": {"L*": 61, "a*": 2, "b*": 2, "C*": 3}, "sunlight_absorbed_by_an_opaque_piece_percent": 68, "daylight_through_a_10_nm_film_percent": 52, "width_of_hyperbolic_range_eV": 0.0, "absorption_of_a_small_sphere_in_water_um2_per_um3": {"400 to 700 nm": 7.7, "700 to 1350 nm": 6.7}, "mean_interband_ε2_from_800_to_2500_nm": 5.3}, "structure": {"cell": {"a": 6.877, "b": 3.959, "c": 6.981, "beta": 109.27}, "sites": [["Ag", "1a", 0, 0, 0], ["Ca", "1e", 0.5, 0.5, 0], ["Sn", "1f", 0, 0.5, 0.5], ["Sn", "1g", 0.5, 0, 0.5], ["S", "2m", 0.2595, 0, 0.7519], ["S", "2n", 0.2548, 0.5, 0.2508]], "relaxed_in": "r²SCAN", "starting_structure": "a calculated one from the Alexandria database"}, "ground_state": {"method": "r²SCAN", "program": "dft", "energy_above_hull_meV_per_atom": 96, "magnetic_order": "none"}, "notes_on_the_results": {"notes": ["The free electrons' plasma energy is 2.73 eV (2.9 at 7° from c, 2.8 along b and 2.4 nearly perpendicular to the bc plane). The plasmon is given for light polarised in the direction in which the crystal conducts best. With the transitions between bands, the lowest plasmon lies at 1.17 eV, where that polarisation's ε₁ rises through zero and ε₂, with the free electrons' part, is 1.8.", "Up to 8 eV, the mean ε₂ of the transitions between bands has local peaks of 11 at 0.7 eV, 7.0 at 2.0 eV and 13 at 3.9 eV. For light polarised in the direction in which the crystal conducts best, the ε₂ of the transitions between bands is already over 1 at 0.3 eV, the lowest energy that is looked at, so no onset is given. But it falls under 1 higher up. Counting only energies below 5 eV, it stays there longest from 1.19 eV, and that stretch ends at 1.55 eV. It is over 1 at the plasmon, so no clear window, in which it would stay under 1, opens there.", "At 633 nm, depending on the polarisation, the reflectance runs from 29 to 34%, a contrast of 5 points.", "Between 0.5 and 5 eV, a small sphere of it in water absorbs with its most prominent peak at 1.08 eV, where its cross-section for each volume is 23 μm² per μm³ and ε is −2.9 + 3.2i for the polarisation that absorbs most. By 5 eV that cross-section has risen further, to 39. The sphere's plasmon needs ε₁ near −3.5 and a small ε₂.", "From 0.67 eV to 0.91 eV, ε₁ is negative for one polarisation and positive for another, and that is the widest of several such stretches. But to count as hyperbolic it has to be larger in size than ε₂ in both, and no such range is 0.05 eV wide. Within that stretch it comes nearest at 0.79 eV, where ε is −5.1 + 11i nearly perpendicular to the ab plane and 0.52 + 11i at 8° from a."]}, "run_times": {"this_property": ["r²SCAN single point with independent-particle optics (8 atoms, 336 k-points, 168-point k-mesh for the optics, 97 bands, k·p interpolation between the k-points): 62 s on 4 vCPUs (AMD EPYC)."]}}